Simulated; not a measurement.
{"material": "amorphous Bi₅₆Zr₂₇Zn₁₇ oxide", "family": "optical oxide films and glasses", "design": {"base": "Bi", "second": "Zn", "second_percent": 17, "third": "Zr", "third_percent": 27, "fourth": null, "fourth_percent": 0}, "nominal_atomic_percent": {"Bi": 21.96, "O": 60.78, "Zn": 6.67, "Zr": 10.59}, "method": "One cell of this glass, which learned potentials quenched from the melt and DFT then relaxed. One cell's values scatter about the glass's. Springs kept the hot anions from pairing. So fast a quench leaves more disorder than a real glass has, and the composition may really crystallise or unmix. VASP then calculated the cells in r²SCAN+rVV10 at one k-point, without spin. A cell counts as relaxed if no force is over 0.15 eV/Å. A learned potential proposes how the ions follow a strain or a field, and directions in which it slides are pinned. That can leave one cell's modulus a fifth too high. The moduli are Voigt's averages, an upper bound. Neighbours are counted within 1.32 times the cation's usual distance to its three nearest anions, and their means are over the cations. The mean bond length averages each kind of bond's median. The formation energy is from the elements' crystals and molecules, whose runs had their own cutoff and k-meshes, with no correction. The electrons' responses are plain r²SCAN's. ε∞ and the Born charges are from our DFT code, by perturbation theory on a 3×3×3 mesh, and the ions' part of κ from its r²SCAN+rVV10 forces at one k-point. For the charges and the ions' part, our DFT code first relaxed each cell's atoms and volume again, in r²SCAN+rVV10. ε∞, the other values and any relaxed structure shown are of the cells as VASP had relaxed them. The spectrum is VASP's, of independent electrons on a 2×2×2 mesh, with the empty bands raised by HSE06's shift. Tauc's line is fitted where α is 30,000 to 200,000 per cm, and no gap is given where it ends well below the cells' lowest transitions. The index is at 633 nm, from our DFT code's ε∞, with that spectrum's dispersion.", "check_against_measurements": {"summary": "Against measurements on dense films and bulk glasses of oxides and oxynitrides, this method's mean error, and its root-mean-square error in a change, were: density 1% low and 5% (45 cases); Young's modulus 18% low and 21% (29 cases); index 1% high and 3% (34 cases); dielectric constant κ 3% low and 37% (76 cases); Tauc gap 13% low and 23% (31 cases, and 1 with no value). Over amorphous materials of all sorts, they were 1% high and 2% for 50 bond lengths, and 1% high and 13% for 53 coordination numbers. No formation energy or thermal conductivity was compared. Those cases had ε∞, the Born charges and the forces from VASP, so the index and κ with our DFT code's haven't been compared with measurements.", "properties": {"density": {"bar": "met", "least_change_taken_as_resolved": "12%"}, "Young's modulus": {"bar": "missed, with an error in a change of 21% (23% among films), against a bar of 11% and 64% for predicting no change", "least_change_taken_as_resolved": "26%"}, "refractive index": {"bar": "missed, with an error in a change of 4.1% among films, against a bar of 3.5% and 19% for predicting no change", "least_change_taken_as_resolved": "7%"}, "dielectric constant κ": {"bar": "missed, with an error in a change of 37% (45% among films), against a bar of 15% and 90% for predicting no change", "least_change_taken_as_resolved": "57%"}, "Tauc gap": {"bar": "missed, with an error in a change of 23%, against a bar of 9% and 39% for predicting no change", "least_change_taken_as_resolved": "26%"}, "mean bond length": {"bar": "missed, with an error in a change of 2.7% among films, against a bar of 2% and 22% for predicting no change", "least_change_taken_as_resolved": "4%"}, "mean coordination number": {"bar": "missed, with an error in a change of 13% (15% among films), against a bar of 10% and 69% for predicting no change", "least_change_taken_as_resolved": "17%"}}}, "atoms_in_the_cell": {"Bi": 22, "O": 60, "Zn": 7, "Zr": 10}, "density_g_per_cm3": 7.29, "youngs_modulus_gpa": 56.037, "mean_coordination": 4.949, "mean_bond_length_angstrom": 2.161, "formation_energy_ev_per_atom": -2.017, "static_dielectric_constant": 22.459, "refractive_index": 2.291, "tauc_gap_ev": 3.398, "bulk_modulus_gpa": 51.308, "shear_modulus_gpa": 21.259, "electronic_dielectric_constant": 4.928, "hse06_gap_between_levels_at_gamma_ev": 3.529, "failures": [], "structure_from_the_learned_potential": {"cubic_cell_side_angstrom": 11.77, "positions_angstrom": {"Bi": [[1.935, 3.075, 10.391], [6.947, 6.218, 10.089], [5.661, 8.624, 0.856], [11.768, 5.489, 8.092], [1.253, 2.524, 2.619], [7.163, 3.049, 4.766], [3.977, 4.903, 2.121], [5.019, 9.318, 8.741], [8.546, 5.961, 7.007], [10.278, 4.943, 3.769], [5.274, 9.904, 5.293], [7.231, 11.581, 2.647], [11.096, 9.865, 1.881], [7.652, 0.535, 10.099], [11.235, 9.142, 9.421], [2.504, 4.491, 5.136], [1.35, 6.675, 1.303], [6.779, 2.966, 0.714], [4.893, 1.707, 7.798], [11.597, 8.097, 5.111], [6.822, 6.654, 4.078], [9.574, 6.306, 0.644]], "O": [[0.92, 9.42, 7.631], [1.492, 9.555, 1.361], [10.91, 2.102, 11.361], [8.731, 10.872, 7.005], [3.816, 9.039, 6.479], [10.657, 11.166, 0.302], [1.439, 9.324, 4.195], [1.616, 11.309, 10.63], [9.27, 3.119, 4.615], [0.822, 3.245, 4.592], [10.228, 8.401, 0.521], [11.408, 7.022, 3.323], [3.285, 4.29, 9.417], [5.14, 6.367, 11.104], [9.822, 4.143, 8.206], [7.992, 1.345, 1.295], [0.233, 4.121, 9.796], [9.415, 11.451, 2.762], [10.152, 5.93, 5.646], [7.187, 5.176, 5.614], [10.178, 8.16, 7.819], [5.546, 1.338, 2.991], [11.044, 11.178, 5.036], [9.928, 5.747, 10.436], [1.369, 6.957, 6.083], [1.945, 5.088, 2.799], [8.423, 3.944, 11.627], [8.978, 1.944, 9.31], [6.253, 2.008, 10.735], [2.443, 7.803, 11.309], [3.489, 3.147, 3.397], [4.02, 10.06, 1.319], [1.626, 6.713, 8.937], [7.797, 7.908, 6.278], [6.526, 0.304, 8.337], [11.354, 11.258, 8.831], [9.13, 9.731, 9.723], [7.958, 0.808, 4.624], [1.451, 1.72, 8.644], [2.864, 9.533, 9.2], [1.206, 4.147, 7.028], [3.798, 0.075, 8.385], [4.155, 7.329, 8.604], [4.956, 8.611, 3.68], [7.252, 10.032, 0.803], [8.355, 5.572, 2.98], [7.005, 8.081, 9.071], [5.19, 5.385, 3.773], [7.782, 7.246, 11.747], [10.979, 1.809, 2.748], [2.353, 5.171, 0.052], [3.08, 2.435, 5.947], [3.14, 7.323, 2.227], [3.807, 10.918, 4.213], [4.868, 9.46, 10.85], [5.32, 0.833, 5.88], [2.013, 0.804, 3.575], [1.547, 0.143, 6.538], [10.768, 1.627, 6.454], [7.444, 2.483, 6.765]], "Zn": [[9.278, 2.504, 7.376], [10.014, 1.118, 1.143], [11.565, 0.399, 10.636], [10.672, 11.416, 6.98], [8.65, 9.304, 11.507], [1.243, 11.173, 4.771], [7.381, 0.447, 6.519]], "Zr": [[10.005, 0.993, 4.327], [2.372, 8.018, 7.521], [3.044, 9.245, 2.938], [3.261, 6.186, 10.178], [1.065, 2.117, 6.682], [1.881, 11.273, 8.48], [4.008, 1.257, 4.254], [2.749, 9.762, 11.409], [8.422, 9.089, 7.823], [9.957, 3.569, 10.234]]}}, "structure_relaxed_by_dft": {"cubic_cell_side_angstrom": 11.642, "positions_angstrom": {"Bi": [[1.846, 3.03, 10.318], [6.962, 6.011, 10.04], [5.697, 8.423, 0.82], [11.611, 5.474, 7.986], [1.24, 2.572, 2.565], [7.059, 3.057, 4.665], [3.901, 4.959, 2.038], [5.034, 9.161, 8.627], [8.431, 5.913, 6.968], [10.216, 4.847, 3.743], [5.335, 9.834, 5.261], [7.097, 11.382, 2.62], [11.017, 9.633, 2.01], [7.495, 0.526, 10.04], [11.142, 8.958, 9.308], [2.488, 4.532, 5.083], [1.29, 6.688, 1.252], [6.653, 2.923, 0.816], [4.826, 1.789, 7.716], [11.446, 8.076, 5.113], [6.811, 6.646, 3.974], [9.466, 6.18, 0.666]], "O": [[0.916, 9.293, 7.479], [1.513, 9.339, 1.38], [10.799, 2.066, 11.229], [8.625, 10.768, 6.897], [3.832, 8.984, 6.413], [10.4, 10.956, 0.282], [1.484, 9.21, 4.181], [1.583, 11.168, 10.558], [9.2, 3.109, 4.572], [0.777, 3.24, 4.57], [10.156, 8.275, 0.536], [11.164, 7.271, 3.149], [3.261, 4.187, 9.301], [5.069, 6.287, 11.047], [9.707, 4.097, 8.057], [7.887, 1.266, 1.279], [0.159, 4.183, 9.776], [9.269, 11.184, 2.794], [10.052, 5.927, 5.572], [7.121, 5.156, 5.515], [10.047, 8.028, 7.674], [5.488, 1.393, 2.87], [10.941, 10.961, 4.972], [9.52, 5.743, 10.198], [1.379, 6.822, 5.965], [1.831, 5.081, 2.811], [8.36, 3.861, 11.583], [8.846, 1.912, 9.194], [6.105, 2.025, 10.657], [2.424, 7.701, 11.175], [3.407, 3.144, 3.327], [4.022, 9.965, 1.323], [1.608, 6.674, 8.844], [7.605, 7.877, 6.174], [6.419, 0.303, 8.253], [11.25, 11.088, 8.737], [9.05, 9.623, 9.602], [7.852, 0.843, 4.561], [1.329, 1.707, 8.568], [2.86, 9.413, 9.082], [1.235, 4.121, 7.0], [3.742, 0.164, 8.403], [4.148, 7.186, 8.458], [5.015, 8.474, 3.665], [7.222, 9.941, 0.792], [8.321, 5.432, 2.864], [6.977, 7.886, 9.002], [5.16, 5.369, 3.717], [7.585, 6.988, 0.184], [10.827, 1.758, 2.703], [2.295, 5.072, 0.054], [3.082, 2.441, 5.885], [3.175, 7.197, 2.176], [3.851, 10.806, 4.115], [4.859, 9.332, 10.728], [5.259, 0.827, 5.799], [1.994, 0.801, 3.489], [1.596, 0.16, 6.446], [10.653, 1.564, 6.338], [7.306, 2.529, 6.698]], "Zn": [[9.165, 2.46, 7.237], [9.88, 1.074, 1.114], [11.392, 0.342, 10.525], [10.567, 11.242, 6.913], [8.842, 9.607, 11.502], [1.263, 11.058, 4.699], [7.276, 0.484, 6.455]], "Zr": [[9.881, 0.923, 4.277], [2.393, 7.907, 7.396], [3.104, 9.127, 2.934], [3.253, 6.077, 10.061], [1.053, 2.12, 6.589], [1.867, 11.154, 8.388], [3.961, 1.273, 4.176], [2.77, 9.663, 11.294], [8.309, 8.999, 7.753], [9.795, 3.512, 10.108]]}}, "run_times": ["r²SCAN response to a field in our DFT code, 8 runs (99 to 102 atoms): 33 to 42 s each on one H100.", "r²SCAN+rVV10 relaxation in our DFT code, 4 runs (99 to 102 atoms): 115 to 326 s each on 8 vCPUs (AMD EPYC, Intel Xeon).", "r²SCAN+rVV10 force constants in our DFT code, along moves proposed by the learned potential PET-MAD-S 1.6, 4 runs (99 to 102 atoms): 174 to 239 s each on 8 vCPUs (AMD EPYC, Intel Xeon)."]}